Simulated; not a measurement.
{"property": "formation energy and charge levels of a defect in a 2D semiconductor or insulator", "host": "monolayer WSe₂ (2H) under 4% biaxial tension", "formula": "WSe2", "defect": "Mn on a site of W", "symbol": "Mn_W", "series": ["Atoms on a site of W, in monolayer WSe₂ under 4% biaxial tension, with what is put in changing", "Mn_W in monolayer WSe₂, with the biaxial strain changing"], "method": "Plane-wave PAW DFT in our DFT code, on a free-standing monolayer that repeats only in its plane, with no symmetry and no vibrations. r²SCAN+rVV10 made 82 rough relaxations in a cell of 48 sites at one k-point, from different sites, remade bonds, random moves and net spins, and from the lowest neutral shapes among 120 relaxations in a learned potential. The search had no starts from the learned potential PET-MAD. In 3,051 other cases its starts gave a neutral form over 0.1 eV (4% of a typical gap) below the other first starts' in 1.0%, and such a form of another defect in 2.4%. That test covered only neutral states. r²SCAN+rVV10 relaxed the lowest few at each charge in the main cell of 108 sites at Γ, and HSE06, which has no dispersion here, relaxed the lowest few of those, and each charge's shape at the next. r²SCAN+rVV10 also tried HSE06's lowest. rev-vdW-DF2 relaxed only r²SCAN+rVV10's lowest, or failing that HSE06's. Each of these three functionals has its own lattice, which is strained and held. Forces were brought under 0.025 eV/Å. The charges from −2 to +2 were tried. The screened hybrid is a single point on HSE06's structure. It is r²SCAN with a share of exact exchange that follows the sheet's calculated screening, from 6% at short range to 100% at long range. Spin–orbit coupling is only in the values that name it, which are single points with any moment along the normal. Each listed charge's lowest state in the main cell was tested by our DFT code's search for lower electronic states. A charged cell is corrected to a lone defect by our own form of the dielectric-slab correction (after Komsa and others, Phys. Rev. X 4, 031044), with r²SCAN+rVV10's static polarisabilities and the far atoms' potentials.", "lab_check_and_known_error": "This kind missed its lab check for levels, sites and ionisation energies, and passed it for the type of doping. The levels were measured by tunnelling in Mo and W dichalcogenides on substrates, while these sheets are free, and are themselves uncertain by 0.1 to 0.35 eV. With spin–orbit shifts added, HSE06's one-electron levels missed 21 measured depths by 0.30 eV on average (14% of the gap, against a mark of 10%), mostly by being shallower, and ordered 87% of clearly different pairs rightly. Its charge transition levels missed 12 by 0.29 eV (15%), the screened hybrid's by 0.27 (14%), and both ordered only 55% rightly. HSE06 had the measured type of doping in 24 of 26 cases, and the site, shape or spin in 10 of 14, some of them measured on thicker crystals, and two hosts' ionisation energies missed by 3% on average. Before doubtful measurements were set aside those were 25 of 29, 10 of 15 and, for three hosts, 6%. No formation energy was checked against a measurement. In r²SCAN+rVV10, and mostly in Mo and W dichalcogenides, a cell about twice as large moved formation energies and levels by 0.02 eV on average (under 1% of the mean energy or gap), though a shallow carrier's can move by 0.2. In that functional VASP repeated 49 formation energies to 0.02 eV on average (0.7% of their mean size), and 99 levels to under 0.01 eV (0.3% of the gap). In 59 cases from across this kind, a search with three times the starts found an HSE06 state that was over 0.1 eV lower (4% of a typical gap) at 10 of 195 charges, by up to 0.85 eV, though at none in a Mo or W dichalcogenide.", "definitions": "A defect counts as named while its guests stay near their sites and no other atom leaves its own by most of a bond. Other defects of the same atoms, such as swaps, weren't searched in full. Charge transition levels are thermodynamic, between the lowest shapes and spins found at each charge, and include the weakly screened energy of charging a sheet in vacuum. Of the band gaps, only the screened hybrid's and G₀W₀'s have that energy too, so a level just beyond another method's edge (a negative depth) can be inside a free sheet's gap. The screened hybrid's depths can be a few tenths of an eV too large, as its gap is mostly wider than G₀W₀'s and lacks spin–orbit coupling. A substrate or a dielectric would narrow the gap, and make donors and acceptors shallower. A carrier spreads over the cell if its mean weight on the outer half of the atoms is over 60% of that on all. A charge that is only such a carrier isn't counted, and a method that doesn't hold a charge has no value for its levels. A defect that is positive at mid-gap acts as a donor, and one that is negative as an acceptor, while a neutral one may still be a deep trap. There two charges are given where a level lies within 0.1 eV, and a neutral defect's spread carrier counts as given up. The screening length is 2π times the in-plane polarisability. One-electron levels are Kohn–Sham eigenvalues above that method's valence band, aligned by the far atoms with no charge correction. They're among the ten bands on either side of the last filled one, less those that spread over the cell. Without spin or spin–orbit coupling each holds two electrons. HSE06's solid reservoirs have r²SCAN+rVV10's cells, which are scaled to its own minimum unless they hold layers, chains or molecules. In a limit that is rich in one of the host's elements, the monolayer sets the other's, and no further compound is considered. A method in which the monolayer is unstable against its elements has no such limits. Heights count from the bent sheet, and nearest atoms are in Å from the defect's middle, with z along the normal. Moments are Hirshfeld's. A small v is a vacancy.", "notes": ["The functionals differ over magnetic metals, and HSE06 suits them least, so formation energies from metallic Mn are less sure, though the levels don't rest on that. In HSE06, r²SCAN+rVV10 and rev-vdW-DF2 that metal has 4.0, 2.8 and 0.5 μB, and a cohesion of 2.3, 3.3 and 4.0 eV an atom.", "Mn_W(+1) has opposed moments in HSE06, which favours them, so it may be a broken-symmetry stand-in for the true spin state. Its largest moment is 3.5 μB there, and 2.8 in r²SCAN+rVV10.", "Mn_W(+1) ended with other moments in rev-vdW-DF2 than it started with.", "Mn_W(0) has opposed moments in HSE06, which favours them, so it may be a broken-symmetry stand-in for the true spin state. Its largest moment is 3.8 μB there, and 3.4 in r²SCAN+rVV10.", "Mn_W(0) ended with other moments in rev-vdW-DF2 than it started with.", "Mn_W(-1) has opposed moments in HSE06, which favours them, so it may be a broken-symmetry stand-in for the true spin state. Its largest moment is 3.9 μB there, and 3.4 in r²SCAN+rVV10.", "Mn_W(-1) ended with other moments in rev-vdW-DF2 than it started with.", "At the charge +2, r²SCAN+rVV10 didn't hold a further hole at the defect.", "In HSE06 the level to the charge -2 lies well inside the conduction band, and isn't listed."], "host_values": {"lattice_constants_Å": {"HSE06": [3.419], "r²SCAN+rVV10": [3.431], "rev-vdW-DF2": [3.437]}, "bonds_in_HSE06_Å": {"W–Se": [2.55]}, "band_gap_eV": {"HSE06": 1.49, "screened hybrid": 1.95, "r²SCAN+rVV10": 1.12, "rev-vdW-DF2": 1.09, "r²SCAN+rVV10 with spin–orbit coupling": 0.96}, "valence_band_from_the_vacuum_eV": {"HSE06": -5.59, "screened hybrid": -5.85, "r²SCAN+rVV10": -5.4, "rev-vdW-DF2": -5.42, "r²SCAN+rVV10 with spin–orbit coupling": -5.26}, "static_screening_length_in_r²SCAN+rVV10_Å": 47.7, "formation_energy_eV_per_formula_unit": {"HSE06": -1.8, "r²SCAN+rVV10": -1.48, "rev-vdW-DF2": -1.35}}, "formation_energy_when_neutral_eV": {"from α-Mn and bcc W": {"HSE06": 1.42, "r²SCAN+rVV10": 1.14, "rev-vdW-DF2": 1.34}, "on the two limits": "They are lower bounds, since a guest's own compounds with the host's elements may form first, which can raise them by several eV.", "W-rich, with Mn from α-Mn": {"HSE06": 1.42, "r²SCAN+rVV10": 1.14, "rev-vdW-DF2": 1.34}, "Se-rich, with Mn from α-Mn": {"HSE06": -0.38, "r²SCAN+rVV10": -0.34, "rev-vdW-DF2": -0.01}}, "charge_with_the_Fermi_level_at_mid_gap": {"HSE06": "0", "screened hybrid": "0", "r²SCAN+rVV10": "0", "rev-vdW-DF2": "0"}, "charges_stable_within_the_gap": {"HSE06": [1, 0, -1], "screened hybrid": [1, 0, -1]}, "charge_transition_levels": [{"transition": "(+1/0)", "from_the_vacuum_eV": {"HSE06": -5.4, "screened hybrid": -5.31, "r²SCAN+rVV10": -5.22, "rev-vdW-DF2": -5.16, "r²SCAN+rVV10 with spin–orbit coupling": -5.21}, "above_the_valence_band_eV": {"HSE06": 0.19, "screened hybrid": 0.54, "r²SCAN+rVV10": 0.18, "rev-vdW-DF2": 0.26, "r²SCAN+rVV10 with spin–orbit coupling": 0.06}, "below_the_conduction_band_eV": {"HSE06": 1.3, "screened hybrid": 1.41, "r²SCAN+rVV10": 0.93, "rev-vdW-DF2": 0.83, "r²SCAN+rVV10 with spin–orbit coupling": 0.91}}, {"transition": "(0/-1)", "from_the_vacuum_eV": {"HSE06": -4.39, "screened hybrid": -4.38, "r²SCAN+rVV10": -4.41, "rev-vdW-DF2": -4.41, "r²SCAN+rVV10 with spin–orbit coupling": -4.4}, "above_the_valence_band_eV": {"HSE06": 1.2, "screened hybrid": 1.47, "r²SCAN+rVV10": 0.99, "rev-vdW-DF2": 1.01, "r²SCAN+rVV10 with spin–orbit coupling": 0.86}, "below_the_conduction_band_eV": {"HSE06": 0.29, "screened hybrid": 0.49, "r²SCAN+rVV10": 0.12, "rev-vdW-DF2": 0.08, "r²SCAN+rVV10 with spin–orbit coupling": 0.1}}], "agreement_of_the_methods": "HSE06, r²SCAN+rVV10 and rev-vdW-DF2 agree on the sign of the formation energy from the elements, and span 0.28 eV, or 20% of the largest. HSE06, screened hybrid, r²SCAN+rVV10 and rev-vdW-DF2 agree on its charge at mid-gap. From the vacuum, the 4 functionals' (+1/0) levels span 0.24 eV, or 16% of HSE06's gap. From the vacuum, the 4 functionals' (0/-1) levels span 0.03 eV, or 2% of HSE06's gap.", "states": [{"charge": 1, "method": "HSE06", "net_spin_μB": 0, "structure": "One Mn lies on a site of W, with 6 Se at 2.54 Å and 6 W at 3.51 Å.", "largest_moments_μB": ["Mn 3.52", "W -0.37", "W -0.37", "W -0.37", "W -0.37", "W -0.37", "W -0.37"], "Bader_charges_e": ["Mn +1.04"], "one_electron_levels_in_the_gap_eV": {"HSE06": ["0.89 (×2): up, empty, 76% on Se, 19% on Mn, 5% on W", "1.00 (×2): up, empty, 64% on W, 31% on Se", "1.12: up, empty, 72% on W, 24% on Se", "1.26: down, empty, 84% on W, 16% on Se"], "r²SCAN+rVV10 with spin–orbit coupling": ["0.41: empty", "0.54 (×2): empty", "0.60 (×2): empty"]}, "charge_correction_eV": 0.68, "nearest_atoms": ["Mn 0.00 0.00 0.00", "Se 0.00 2.01 -1.56", "Se -1.74 -1.00 1.56", "Se 0.00 2.01 1.56", "Se -1.74 -1.00 -1.56", "Se 1.74 -1.00 1.56", "Se 1.74 -1.00 -1.56", "W -1.74 3.05 0.00", "W 1.74 3.05 0.00", "W -3.51 -0.01 0.00", "W 1.77 -3.03 0.00", "W 3.51 -0.01 0.00", "W -1.77 -3.03 0.00"], "next_states_found": [{"higher_by_eV": {"HSE06": 0.24}, "net_spin_μB": 2, "structure": "One Mn lies 0.16 Å sideways from a site of W, with 6 Se at 2.50 (×2) and 2.58 (×4) Å and 4 W at 3.40 (×2) and 3.51 (×2) Å. Its moments are opposed (a broken-symmetry state), so this isn't a true gap between multiplets."}, {"higher_by_eV": {"HSE06": 0.51}, "net_spin_μB": 4, "structure": "One Mn lies 0.22 Å sideways from a site of W, with 6 Se at 2.52 (×4) and 2.65 (×2) Å and 4 W at 3.33 (×2) and 3.58 (×2) Å. Its moments are opposed (a broken-symmetry state), so this isn't a true gap between multiplets."}]}, {"charge": 0, "method": "HSE06", "net_spin_μB": 1, "structure": "One Mn lies 0.17 Å sideways from a site of W, with 6 Se at 2.53 (×4) and 2.78 (×2) Å and 4 W at 3.38 (×2) and 3.51 (×2) Å.", "largest_moments_μB": ["Mn 3.79", "W -0.46", "W -0.46", "W -0.37", "W -0.37", "W -0.32", "W -0.32"], "Bader_charges_e": ["Mn +1.10"], "one_electron_levels_in_the_gap_eV": {"HSE06": ["0.21: up, filled, 84% on Se, 11% on Mn, 6% on W", "1.15 (×2): up, empty, 51% on Se, 34% on W, 14% on Mn", "1.18: up, empty, 66% on W, 31% on Se", "1.34: up, empty, 74% on W, 23% on Se", "0.10: down, filled, 63% on W, 32% on Se, 5% on Mn"], "r²SCAN+rVV10 with spin–orbit coupling": ["0.22: filled", "0.58: empty", "0.71: empty", "0.76: empty", "0.84: empty", "0.88: empty"]}, "nearest_atoms": ["Mn 0.00 0.00 0.00", "Se 1.76 -0.87 -1.59", "Se 1.76 -0.87 1.59", "Se -1.76 -0.87 -1.59", "Se -1.76 -0.87 1.59", "Se 0.00 2.27 1.62", "Se 0.00 2.27 -1.62", "W 1.78 -2.87 0.00", "W -1.78 -2.87 0.00", "W -3.50 0.13 0.00", "W 3.50 0.13 0.00", "W -1.71 3.23 0.00", "W 1.71 3.23 0.00"], "next_states_found": [{"higher_by_eV": {"HSE06": 0.19}, "net_spin_μB": 3, "structure": "One Mn lies 0.26 Å sideways from a site of W, with 6 Se at 2.50 (×2), 2.54 (×2) and 2.83 (×2) Å and 3 W at 3.29, 3.35 and 3.44 Å. Its moments are opposed (a broken-symmetry state), so this isn't a true gap between multiplets."}, {"higher_by_eV": {"HSE06": 0.21}, "net_spin_μB": 1, "structure": "One Mn lies 0.11 Å sideways from a site of W, with 6 Se at 2.52 (×2) and 2.54 (×4) Å and 6 W at 3.44 (×2), 3.49 (×2) and 3.60 (×2) Å. Its moments are opposed (a broken-symmetry state), so this isn't a true gap between multiplets."}]}, {"charge": -1, "method": "HSE06", "net_spin_μB": 2, "structure": "One Mn lies 0.11 Å sideways from a site of W, with 6 Se at 2.52 (×4) and 2.78 (×2) Å and 4 W at 3.43 (×2) and 3.49 (×2) Å.", "largest_moments_μB": ["Mn 3.86", "W -0.41", "W -0.41", "W -0.36", "W -0.36", "Se -0.12", "Se -0.12"], "Bader_charges_e": ["Mn +1.12"], "one_electron_levels_in_the_gap_eV": {"HSE06": ["0.31: up, filled, 82% on Se, 12% on Mn, 6% on W", "0.60: up, filled, 63% on W, 31% on Se, 6% on Mn", "1.36 (×2): up, empty, 51% on Se, 35% on W, 14% on Mn", "1.39: up, empty, 73% on W, 24% on Se", "0.11: down, filled, 69% on W, 28% on Se", "0.14: down, filled, 67% on W, 29% on Se", "0.34: down, filled, 62% on W, 31% on Se, 7% on Mn"], "r²SCAN+rVV10 with spin–orbit coupling": ["0.09: filled", "0.27: filled", "0.36: filled", "0.45: filled", "0.78: empty", "0.86: empty"]}, "charge_correction_eV": 0.7, "nearest_atoms": ["Mn 0.00 0.00 0.00", "Se 1.73 -0.93 1.58", "Se 1.73 -0.93 -1.58", "Se -1.73 -0.93 1.58", "Se -1.74 -0.93 -1.58", "Se 0.00 2.26 1.63", "Se 0.00 2.26 -1.63", "W 1.71 -2.97 0.00", "W -1.72 -2.97 0.00", "W 3.48 0.05 0.00", "W -3.49 0.05 0.00", "W -1.71 3.20 0.00", "W 1.70 3.20 0.00"], "next_states_found": [{"higher_by_eV": {"HSE06": 0.17}, "net_spin_μB": 4, "structure": "One Mn lies 0.28 Å sideways from a site of W, with 6 Se at 2.51 (×4) and 2.86 (×2) Å and 4 W at 3.28, 3.30, 3.54 and 3.58 Å. Its moments are opposed (a broken-symmetry state), so this isn't a true gap between multiplets."}, {"higher_by_eV": {"HSE06": 0.35}, "net_spin_μB": 6, "structure": "One Mn lies 0.35 Å sideways from a site of W, with 6 Se at 2.49 (×4) and 2.95 (×2) Å and 4 W at 3.23 (×2) and 3.56 (×2) Å."}]}], "lowest_neutral_shapes_of_the_search": [{"method": "r²SCAN+rVV10, roughly, in the small cell", "above_the_lowest_eV": 0.0, "net_spin_μB": 1, "structure": "One Mn lies 0.11 Å sideways from a site of W, with 6 Se at 2.49 (×2) and 2.51 (×4) Å and 6 W at 3.41 (×2), 3.48 (×2) and 3.60 (×2) Å."}, {"method": "r²SCAN+rVV10, roughly, in the small cell", "above_the_lowest_eV": 0.03, "net_spin_μB": 1, "structure": "One Mn lies 0.20 Å sideways from a site of W, with 6 Se at 2.50 (×4), 2.76 and 2.79 Å and 4 W at 3.32 (×2) and 3.49 (×2) Å."}], "run_times": ["r²SCAN+rVV10 single point in our DFT code (48 atoms): 34 s on 4 vCPUs (Intel Xeon).", "r²SCAN+rVV10 rough relaxations of the search, up to eight in turn, in our DFT code, 19 runs (48 atoms): 58 to 1,821 s each on 4 vCPUs (AMD EPYC 9755).", "relaxations with a learned potential, and not DFT (48 atoms): 2 s on one shared H100.", "r²SCAN+rVV10 single point in our DFT code, 6 runs (108 atoms): 76 to 223 s each on 16 vCPUs (AMD EPYC 9755, Intel Xeon, Intel Xeon 6975P-C).", "r²SCAN+rVV10 relaxation in our DFT code, 18 runs (108 atoms): 205 to 617 s each on 16 vCPUs (AMD EPYC 9755, Intel Xeon 6975P-C).", "HSE06 single point in our DFT code (108 atoms): 291 s on 16 vCPUs (AMD EPYC 9755).", "HSE06 relaxation in our DFT code, 18 runs (108 atoms): 16 to 37 s each on one H100.", "HSE06 search for a lower electronic state in our DFT code, 4 runs (108 atoms): 59 to 124 s each on one H100.", "r²SCAN+rVV10 search for a lower electronic state in our DFT code, 5 runs (108 atoms): 418 to 914 s each on 16 vCPUs (AMD EPYC 9755, Intel Xeon 6975P-C).", "screened hybrid single point in our DFT code (108 atoms): 25 s on one H100.", "screened hybrid single point with a search for a lower electronic state in our DFT code, 4 runs (108 atoms): 105 to 160 s each on one H100.", "rev-vdW-DF2 single point in our DFT code (108 atoms): 64 s on 16 vCPUs (Intel Xeon).", "rev-vdW-DF2 relaxation with a search for a lower electronic state in our DFT code, 4 runs (108 atoms): 470 to 636 s each on 16 vCPUs (AMD EPYC 9755, Intel Xeon Platinum 8488C).", "r²SCAN+rVV10 spin–orbit single point in our DFT code (108 atoms): 15 s on one H100.", "r²SCAN+rVV10 spin–orbit single point with a search for a lower electronic state in our DFT code, 4 runs (108 atoms): 42 to 46 s each on one H100."]}